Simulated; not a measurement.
{"material": "amorphous Si₅₁B₃₆Al₁₃ oxide", "nominal_atomic_percent": {"Al": 4.72, "B": 13.07, "O": 63.7, "Si": 18.51}, "how_its_cells_were_made": "The learned potential PET-MAD-S 1.6 cooled 6 melts of about 101 atoms (starting temperature 3800 to 4500 K) at 100 to 120 K/ps, with its pressure corrected to DFT's, to 45% of their starting temperature, and then to 300 K in a few ps. VASP, in r²SCAN+rVV10 without spin, then relaxed each glass's atoms and volume at 0 K. Springs kept the hot anions from pairing. So fast a quench leaves more disorder than a real glass has, and the composition may really crystallise or unmix.", "cell": "Number 4 of 6. One cell's values scatter about the glass's.", "atoms_in_the_cell": {"Al": 5, "B": 13, "O": 65, "Si": 19}, "structure": {"method": "A learned potential's quench, last relaxed in r²SCAN+rVV10 by our DFT code.", "cubic_cell_side_angstrom": 11.121, "positions_angstrom": {"Al": [[8.05, 5.66, 1.68], [10.72, 4.49, 7.12], [5.64, 2.16, 10.85], [0.17, 2.49, 8.96], [8.17, 7.35, 4.38]], "B": [[0.8, 5.06, 9.68], [4.61, 11.02, 10.08], [4.64, 4.59, 9.38], [10.02, 0.02, 9.82], [8.82, 0.51, 2.18], [3.62, 8.45, 0.34], [0.07, 8.75, 1.46], [11.01, 1.44, 6.66], [7.03, 4.61, 10.49], [3.69, 10.38, 4.34], [5.87, 9.09, 3.81], [5.36, 5.88, 2.75], [3.77, 6.24, 4.54]], "O": [[6.41, 6.54, 1.99], [1.49, 6.09, 9.16], [5.0, 2.36, 1.27], [0.7, 0.61, 7.39], [3.44, 0.66, 10.07], [4.6, 6.68, 3.51], [4.86, 7.84, 0.42], [3.82, 5.42, 10.21], [1.84, 2.56, 9.28], [2.13, 9.68, 8.23], [6.04, 4.84, 9.65], [11.03, 5.79, 4.02], [10.16, 1.34, 9.57], [4.27, 6.12, 5.79], [2.27, 0.88, 1.64], [6.85, 8.43, 4.42], [8.1, 1.4, 1.44], [8.65, 10.29, 1.97], [10.95, 2.71, 7.19], [5.72, 2.2, 3.76], [5.23, 4.56, 2.65], [11.0, 4.36, 8.92], [5.85, 9.18, 2.42], [8.93, 10.62, 10.5], [9.73, 0.95, 3.08], [0.97, 4.62, 10.96], [4.49, 10.04, 7.23], [5.78, 0.5, 10.36], [0.8, 9.89, 1.49], [2.48, 5.97, 4.25], [4.47, 9.7, 9.71], [10.27, 1.12, 5.59], [0.89, 5.31, 6.35], [7.43, 3.17, 5.58], [9.13, 4.85, 6.75], [8.03, 3.99, 2.17], [6.52, 5.23, 6.92], [7.48, 8.5, 0.45], [0.89, 3.19, 1.99], [3.21, 2.85, 3.14], [1.05, 1.39, 3.87], [7.21, 3.17, 10.89], [1.04, 7.82, 5.3], [10.97, 10.24, 9.38], [9.55, 8.05, 5.09], [4.84, 3.58, 5.75], [8.91, 6.91, 2.7], [2.75, 10.08, 3.39], [4.21, 4.71, 8.04], [3.64, 1.46, 7.61], [10.9, 9.35, 6.94], [0.38, 7.71, 2.3], [5.76, 1.1, 6.16], [3.64, 7.59, 8.46], [4.48, 3.0, 9.71], [3.39, 0.23, 5.27], [4.88, 9.74, 4.49], [7.72, 5.71, 4.67], [10.37, 5.35, 1.56], [9.87, 3.13, 0.45], [3.38, 9.64, 0.95], [7.87, 5.48, 11.07], [10.1, 8.6, 0.65], [11.08, 10.09, 4.37], [2.63, 7.75, 10.84]], "Si": [[4.96, 4.94, 6.66], [10.83, 0.55, 4.19], [8.76, 9.51, 0.54], [7.75, 4.74, 5.96], [10.52, 6.5, 2.69], [6.16, 8.11, 1.29], [2.31, 10.39, 1.88], [4.35, 0.41, 6.59], [1.88, 2.08, 2.66], [11.12, 4.02, 0.98], [5.98, 2.49, 5.33], [3.29, 1.96, 9.11], [8.35, 2.94, 1.03], [2.96, 6.66, 9.64], [3.68, 9.22, 8.37], [10.89, 8.83, 5.41], [0.64, 10.2, 7.98], [1.09, 6.22, 5.06], [4.78, 2.98, 2.7]]}}, "density": {"method": "The volume that VASP's r²SCAN+rVV10 gave after the learned potential's quench.", "known_error": "It was 4% from the measured density (root mean square) in 45 oxide glasses and dense films.", "g_per_cm3": 2.23}, "thermal_conductivity": {"method": "Calculated by the harmonic theory of Allen and Feldman, in r²SCAN+rVV10 without spin, by our plane-wave PAW DFT code. That relaxed the cell's atoms again at its volume, to 0.003 eV/Å, and found its force constants by perturbation theory, at 500 eV and Γ. They were interpolated to 4×4×4 wavevectors, with the long-ranged forces of the Born charges. A mode's diffusivity sums its couplings to the others by the heat flux, and we gave that sum's delta function a Gaussian's standard deviation of 1.7 meV, which is four spacings of the lower half of the modes. The modes have Bose–Einstein statistics, and the structure is frozen at every temperature. Anharmonicity, the long free paths of sound waves, any electrons' heat and a film's interfaces are left out.", "known_error": "It usually reads low, and it failed its check on films. For about 55 bulk oxide glasses at room temperature, it gave a median 0.8 of the measured value, and 0.65 to 1.1 for eight in ten. About a quarter of those were measured as diffusivities, which we multiplied by our own heat capacities. For 19 oxide and nitride films the median was 0.8 too, but that range was 0.5 to 1.6, and it predicted the changes between one laboratory's films no better than assuming none. In–Zn and In–Ga–Zn oxides read 0.45 to 0.75, and no oxide of Hf or Zr could be checked. Other temperatures are nearly unchecked, and the cold values can be much lower still, as Si₃N₄'s was at 100 K.", "at_300_k_w_per_m_k": 0.858, "along_x_y_and_z_at_300_k_w_per_m_k": [0.937, 0.92, 0.716], "by_temperature_w_per_m_k": {"100 K": 0.424, "150 K": 0.588, "200 K": 0.704, "250 K": 0.791, "300 K": 0.858, "400 K": 0.951, "500 K": 1.01, "600 K": 1.05}}, "dielectric_response": {"method": "Perturbation theory in r²SCAN+rVV10 by our DFT code, on a shifted 2×2×2 mesh, with the ions' part from the harmonic modes at Γ. One soft mode can dominate that part in a cell.", "known_error": "These weren't themselves checked against measurements. In 356 oxide cells both constants were a median 2% above those of a method in VASP, whose static constant erred by about 25% against measured oxides. That one was 1.6 to 1.8 times too high for five of nine films with much La or Zr, and only 0.4 to 0.6 of the four highest measured constants, those of Nb₂O₅, SrTa₂O₆, LaLuO₃ and a bismuth borate.", "electronic_dielectric_constant": 2.22, "static_dielectric_constant": 4.44, "mean_born_charges_e": {"Al": 2.72, "B": 2.25, "O": -1.6, "Si": 3.23}}, "run_times": ["r²SCAN+rVV10 relaxation, perturbation theory with a field and Allen–Feldman sums in our DFT code (102 atoms): 391 s on 16 vCPUs (AMD EPYC)."]}